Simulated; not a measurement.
{"formula": "CuFe2S3", "space_group": "Pnma", "property": "the elastic constants, and the bulk, shear and Young's moduli", "method": {"name": "small strains, starting from the crystal as relaxed in PBE+D3", "program": "our DFT code", "run_in": "PBE+D3", "as_run": ["Our DFT code strained the relaxed crystal, in PBE+D3."], "in_general": "The cell is strained slightly along each independent direction, its atoms are relaxed, and the elastic constants are read from the stresses, in the ground state's own method and magnetic order. The moduli are Hill's means for a dense polycrystal at 0 K. They say how a perfect crystal gives at first, and nothing of when it yields or breaks. Our DFT code, VASP or ABINIT gives the forces and stresses, and our own scripts fit the constants to them. Outside our DFT code they also relax the atoms, and they correct VASP's stress for its cutoff."}, "notes": ["Our DFT code strained the relaxed crystal, in PBE+D3."], "caution": "Some of these results are doubtful; see the notes after them.", "values": {"bulk_modulus_in_GPa": 69, "shear_modulus_in_GPa": 20, "Young's_modulus_in_GPa": 55}, "structure": {"cell": {"a": 6.159, "b": 10.725, "c": 6.205}, "sites": [["Cu", "4c", 0.1147, 0.25, 0.0738], ["Fe", "8d", 0.126, 0.0861, 0.5818], ["S", "4c", 0.2508, 0.25, 0.4108], ["S", "8d", 0.2352, 0.5823, 0.4049]], "relaxed_in": "PBE+D3", "starting_structure": "a measured one from the Crystallography Open Database"}, "notes_on_the_results": {"notes": ["Elastic constants in GPa (atoms relaxed under strains of about 1%, x along a and y in the plane of a and b): C₁₁ = 117, C₁₂ = 58.9, C₁₃ = 50.6, C₂₂ = 92.7, C₂₃ = 50.9, C₃₃ = 95.5, C₄₄ = 24.0, C₅₅ = 17.3, C₆₆ = 13.5.", "A polycrystal, by Hill's mean: bulk modulus 69.0 GPa, shear modulus 20.0 GPa, Young's modulus 54.6 GPa, Poisson's ratio 0.37."], "on_the_method": {"caveats": ["D3's coefficients change steeply with this crystal's size, which may have given it a false cell, energy, modulus or magnetic order."]}}, "run_times": {"this_calculation": ["Our DFT code, PBE+D3 relaxation in a fixed cell for the elastic constants, 4 runs (24 atoms, 600 k-points, spin-polarised): from 8.7 min (5 steps) to 19 min (6 steps) on 32 vCPUs, summing to 58 min.", "Our DFT code, PBE+D3 relaxation in a fixed cell for the elastic constants, 3 runs (24 atoms, 600 k-points, spin-polarised): from 4.2 min (2 steps) to 21 min (5 steps) on 16 vCPUs, summing to 35 min.", "Together these used 40 vCPU-hours."]}}